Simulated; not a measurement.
{"formula": "Y6Ge2SbS3", "space_group": "C2/m", "property": "electric field gradients and quadrupole couplings", "method": {"name": "r²SCAN", "program": "dft", "known_error": "In our tests on 74 crystals, 83 quadrupole couplings of various elements lay typically 10% from the measured ones, and within 25% four times in five, though small ones can be far off."}, "notes": ["The gradients are for atoms at rest. Vzz is the tensor's principal value of largest size. A coupling is the size of eQVzz/h, for the isotope's tabulated quadrupole moment Q (Stone, IAEA, INDC(NDS)-0833, 2021). A site's number counts its element's sites in the structure's order.", "Spin–orbit coupling is left out, which can move the gradients at and beside Sb. In our tests it moved some heavy elements' by next to nothing, and Bi's in Bi₂Se₃ by over half."], "values": {"sites": {"Y1": {"Vzz_1e21_V_per_m2": 1.39, "asymmetry": 0.05}, "Y2": {"Vzz_1e21_V_per_m2": 1.02, "asymmetry": 0.35}, "Y3": {"Vzz_1e21_V_per_m2": 0.92, "asymmetry": 0.67}, "Ge": {"Vzz_1e21_V_per_m2": 0.92, "asymmetry": 0.31, "isotope": "73Ge", "quadrupole_coupling_size_MHz": 4.38, "highest_NQR_line_MHz": 0.724}, "Sb": {"Vzz_1e21_V_per_m2": 2.5, "asymmetry": 0.61, "Vzz_axis": "at 53° to its shortest bond (to Y)", "isotope": "121Sb", "quadrupole_coupling_size_MHz": 32.8, "highest_NQR_line_MHz": 9.25}, "S1": {"Vzz_1e21_V_per_m2": -1.91, "asymmetry": 0.11, "isotope": "33S", "quadrupole_coupling_size_MHz": 3.21, "highest_NQR_line_MHz": 1.61}, "S2": {"Vzz_1e21_V_per_m2": -1.93, "asymmetry": 0.01, "isotope": "33S", "quadrupole_coupling_size_MHz": 3.24, "highest_NQR_line_MHz": 1.62}}}, "structure": {"cell": {"a": 17.809, "b": 4.102, "c": 8.187, "beta": 102.7}, "sites": [["Y", "4i", 0.1689, 0, 0.5812], ["Y", "4i", 0.1722, 0, 0.0937], ["Y", "4i", 0.4972, 0, 0.7352], ["Ge", "4i", 0.3334, 0, 0.6657], ["Sb", "2a", 0, 0, 0], ["S", "2c", 0, 0, 0.5], ["S", "4i", 0.3345, 0, 0.1663]], "relaxed_in": "r²SCAN", "starting_structure": "a calculated one from the Alexandria database"}, "ground_state": {"method": "r²SCAN", "program": "dft", "energy_above_hull_meV_per_atom": 49, "magnetic_order": "none"}, "notes_on_the_results": {"notes": ["By Löwdin's projections, Sb's p orbital along the axis of Vzz holds 1.34 electrons, and the two across it 1.32 each on average. These counts move charge from anions to cations, so they compare only between sites with like neighbours, and to about 0.03 electron. In our tests an imbalance of under 0.2 electron followed the gradient poorly.", "At Y1, Y2, Y3, Ge, S1 and S2, a coarser mesh of k-points may change the gradient by up to a quarter, or by 0.04 × 10²¹ V/m² where it is small."]}, "run_times": {"this_property": ["r²SCAN single point with electric field gradients, 2 runs (12 atoms): 11 s (288 k-points) and 17 s (756 k-points) on 16 vCPUs (AMD EPYC).", "r²SCAN single point (12 atoms, 288 k-points): 15 s on 16 vCPUs (AMD EPYC).", "Together these used 11 vCPU-minutes."]}}